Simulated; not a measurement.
{"formula": "Nb2PtSe4S2", "space_group": "C2/m", "property": "band gap", "method": {"name": "HSE06, without phonons or spin–orbit coupling, but for the values that name the coupling", "program": "dft", "known_error": "In our tests HSE06 closed several narrow gaps, of up to 0.3 eV, and an optical one of 0.75 eV. A zero can also be false where the real crystal has a lower symmetry."}, "notes": ["The calculation keeps the crystal's symmetry, so it could miss a gap that needs orbitals or charges to order, or atoms to pair."], "values": {"band_gap_eV": 0.0, "band_gap_with_spin_orbit_eV": 0.0}, "structure": {"cell": {"a": 12.407, "b": 3.351, "c": 10.541, "beta": 118.51}, "sites": [["Pt", "2a", 0, 0, 0], ["Nb", "4i", 0.3201, 0, 0.7128], ["Se", "4i", 0.2254, 0, 0.129], ["Se", "4i", 0.3456, 0, 0.4675], ["S", "4i", 0.0137, 0, 0.2286]], "relaxed_in": "r²SCAN+rVV10", "starting_structure": "a calculated one from the Open Quantum Materials Database"}, "ground_state": {"method": "r²SCAN+rVV10", "program": "dft", "energy_above_hull_meV_per_atom": 36, "band_gap_eV": 0.0, "band_gap_with_spin_orbit_eV": 0.0, "magnetic_order": "none"}, "notes_on_the_results": {"notes": ["The valence and conduction bands overlap, by at least 0.64 eV.", "When HSE06 is made self-consistent with spin–orbit coupling, any gap is still under 0.05 eV."]}, "run_times": {"this_property": ["HSE06 single point with band energies (9 atoms, 108 k-points, bands at 9 k-points): 34 s on 16 vCPUs (AMD EPYC).", "HSE06 single point (9 atoms, 108 k-points): 24 s on 16 vCPUs (AMD EPYC).", "HSE06+SOC single point with band energies (9 atoms, 108 k-points, bands at 3 k-points): 5.7 min on 32 vCPUs (Intel Xeon).", "Together these used 3.3 vCPU-hours."]}}